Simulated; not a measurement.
{"formula": "SrPt2Ga2", "space_group": "I4/mmm", "property": "Bader charges", "method": {"name": "r²SCAN, with Bader's analysis of the density", "program": "our DFT code", "known_error": "In our tests on over 100 crystals, our DFT code's and VASP's mean charges of an element differed by 0.01 e in the median, and by about 0.3 e at most, in perchlorates, where our DFT code's match a calculation with all the electrons."}, "notes": ["A Bader charge is not an oxidation state: in a salt it's usually smaller, and in an alloy it also counts how the atoms share the space.", "Our own script averages the atoms' charges, and gives any maximum of the density on a bond between two like atoms of a non-metal or metalloid to those atoms.", "Electrons between the atoms, as in an electride, count as an atom's unless the density has a maximum there.", "The values leave out spin–orbit coupling."], "caution": "The crystal's structure or ground state is in some doubt; see the notes after the results.", "values": {"mean_charges_e": {"Sr": 1.4, "Pt": -0.92, "Ga": 0.22}, "mean_basin_volumes_Å3": {"Sr": 17.9, "Pt": 23.1, "Ga": 16.6}}, "structure": {"cell": {"a": 4.201, "c": 11.036}, "sites": [["Sr", "2a", 0, 0, 0], ["Pt", "4d", 0, 0.5, 0.25], ["Ga", "4e", 0, 0, 0.3768]], "relaxed_in": "r²SCAN", "starting_structure": "a calculated one from the Alexandria database"}, "ground_state": {"method": "r²SCAN", "program": "our DFT code", "energy_above_hull_meV_per_atom": 64, "magnetic_order": "none"}, "notes_on_the_results": {"notes": ["The remaining notes are on the crystal's structure and ground state.", "The crystal lies 64 meV per atom above another structure of this formula, one from Alexandria in space group P4/nmm."]}, "run_times": {"this_property": ["Our DFT code, r²SCAN single point with Bader charges (5 atoms, 864 k-points): 16 s on 4 vCPUs (Intel Xeon)."]}}